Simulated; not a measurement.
{"formula": "TaCo4Ga3", "space_group": "I4/mmm", "property": "surface energy and work function", "of": {"face": "(1 0 0)", "termination": "TaCo4Ga3, with TaCo4Ga3 at 2.06 Å beneath it as cut"}, "method": {"name": "r²SCAN on a slab", "program": "dft", "known_error": "In our r²SCAN tests on four faces of Fe and Ni, work functions were 0.25 to 1.0 eV too low, and Fe's mean surface energy matched measurement; other magnets' are untested."}, "notes": ["The slab was started in the crystal's magnetic order, and no other was tried at the face.", "The surface stress is rough: in our test on one face of a metal, it went from 0.8 to 1.9 N/m with the mesh and the thickness.", "The moments are sizes, for each element's outermost atoms, however deep those lie. Each is within a sphere whose radius is about 0.4 of its atom's shortest bond, so a change in that bond at the face changes the value by that alone.", "The slab is bare and stoichiometric. A learned potential (PET-OMat) chose its cut and starting positions, from which r²SCAN relaxed it. A reconstruction may have been missed, and no other thickness was tried.", "The values leave out spin–orbit coupling.", "The remaining notes are on the crystal's structure and ground state.", "r²SCAN puts the magnetic metals Cr, Fe and Co too low in energy beside many of their compounds, so one that has been made can seem unstable, most of all where that element is among its competing phases.", "r²SCAN can give a metal moments that are too large, or that the real one lacks, and can choose the wrong order."], "caution": "Some of these results are doubtful; see the notes after them.", "structure": {"cell": {"a": 4.113, "c": 11.63}, "sites": [["Ta", "2a", 0, 0, 0], ["Co", "8g", 0, 0.5, 0.1279], ["Ga", "2b", 0, 0, 0.5], ["Ga", "4e", 0, 0, 0.2502]], "relaxed_in": "r²SCAN", "starting_structure": "a calculated one from the Alexandria database", "slab": {"atoms": 40, "thickness_A": 10.3, "surface_cell": {"a": 4.11, "b": 11.63, "gamma": 90.0}}}, "values": {"surface_energy_J_per_m2": 1.96, "work_function_eV": 4.65, "tensile_surface_stress_averaged_over_directions_N_per_m": 3.3, "outer_atoms_move_out_from_slab_middle_A": {"Co": {"least": -0.12, "greatest": -0.01}, "Ga": {"least": 0.0, "greatest": 0.14}, "Ta": -0.03}, "moment_within_spheres_of_topmost_atoms_μB": {"Co": {"least": 0.92, "greatest": 1.31}}, "their_moment_within_spheres_in_the_crystal_μB": {"Co": 0.84}}, "ground_state": {"method": "r²SCAN", "program": "dft", "energy_above_hull_meV_per_atom": 15, "magnetic_order": "ferromagnetic"}, "notes_on_the_results": {"notes": ["Those differ slightly, which adds to the error of any difference between the runs, and can by itself fail a check.", "The cut breaks 25.1 Co–Ga (2.50 to 2.54 Å), 16.7 Co–Co (2.91 Å), 8.4 Ga–Ga (2.91 Å), 8.4 Ta–Co (2.54 Å) and 8.4 Ta–Ga (2.91 Å) bonds per nm², for the two new faces together."]}, "run_times": {"this_property": ["The learned potential PET-OMat, first guess at the structure, which DFT may not use (8 atoms): 9 s on 4 vCPUs (Intel Xeon).", "The learned potential PET-OMat, screening and relaxations of candidate slabs, 3 runs (at most 96 atoms): from 36 s (1 face) to 2.2 min (14 faces) on 16 vCPUs (AMD EPYC), summing to 3.5 min.", "r²SCAN relaxation in a fixed cell, 3 runs (spin-polarised, cell with vacuum): from 19 s (16 atoms, 81 k-points, 4 steps) to 10 min (48 atoms, 30 k-points, 6 steps) on 16 vCPUs, summing to 12 min.", "r²SCAN single point, 8 runs (spin-polarised): from 27 s (16 atoms, 196 k-points, cell with vacuum) to 4.8 min (48 atoms, 63 k-points, cell with vacuum) on 16 vCPUs (AMD EPYC), summing to 16 min.", "r²SCAN relaxation in a fixed cell (24 atoms, 81 k-points, spin-polarised, cell with vacuum, 7 steps): 17 min on 16 vCPUs (AMD EPYC).", "Together these used 13 vCPU-hours.", "These runs were for 4 cuts of its faces together."]}}